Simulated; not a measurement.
{"what": "Modifying a surface, as before an etch: added HCl, on bare diamond(100), with symmetric dimers (2×1)", "coverage": "8 HCl molecules in the cell, which is 7.9 per nm², or 1/2 for each (1×1) cell of the unreconstructed face", "series": "The coverage changes, through 1, 4, 8, 12 and 16 in the cell.", "method": "Plane-wave PAW DFT in our DFT code, with a smooth cutoff centred on 570 eV, a Γ-centred 3×3 mesh, a dipole correction, and Gaussian smearing of 0.02 eV, extrapolated to zero. Slabs and gases were relaxed in r²SCAN+rVV10. RPBE, rev-vdW-DF2 and HSE06 are single points on the r²SCAN+rVV10 structures and lattice, and of those only rev-vdW-DF2 has dispersion. The cell keeps the untreated lattice, so a modified layer can be strained. Energies have no zero-point, thermal or spin–orbit terms, and none is a barrier. Each slab's energy had a search for lower electronic states, spin-polarised ones included (a lighter one in HSE06). Each gas is the lowest of a few shapes, in each functional's own lowest spin, which needn't be the measured ground state.", "starting_surface": "C₁₂₈H₁₆, over 101.2 Å². The slab was cut from the bulk crystal, with 8 atomic layers and a back of H-ended dimers. The lowest 3 layers and their H are held. In r²SCAN+rVV10 this slab is slightly lower with weak magnetic moments, which may be an artefact of the functional.", "search": "Basin hopping with short anneals, on the learned potentials PET-MAD-XS and PET-MAD-S (1.6), which have no spin, tried 25,075 structures, with the added atoms on the surface, in its bonds and beneath it. The lowest structures from other starting surfaces, at a lower coverage (repeated at other sites), at a neighbouring coverage (after a further search) and with other added elements were also tried here, first on a learned potential. The surface's own atoms could move, but none was added or lost. A structure didn't count if a molecule had come off (but for a hydride that hydrogen bonds hold), if two like added atoms had bonded, if one lay among the held atoms, or if it stood over 6 Å above the starting top. DFT calculated 16 of them and relaxed 2, with PET-MAD-S choosing the optimiser's steps. The lowest in this cell needn't be the real surface's form, nor one that it can reach.", "known_errors": "This kind's check against measurements passed for structures, and missed for energies and levels. In r²SCAN+rVV10, 25 bond lengths of adatoms on metals, Si and Ge were off by a mean 1.3% (0.03 Å), and the commonest site was right in all 30 layers, though for I on Ni(100) the lowest structure was a rebuilt one, and not the measured overlayer. It overbound H, O, Cl and I on metals by a mean 12% of the bond to the free atom (0.41 eV in 14 cases, against a mark of 8%), and by 28% in the four with a halogen. On those 14, rev-vdW-DF2 erred by 12% and RPBE by 5%. They take the lowest calculated coverage, which can be below the measured one. In r²SCAN+rVV10, eight changes of a work function, ionisation energy or electron affinity were off by a mean 38% (0.51 eV, against a mark of 25%), and 11 of 12 measured signs were right. The largest error was 87% (2.6 eV), for O on diamond, where the search found a rebuilt layer that the real surface needn't have. No binding energy was checked on a semiconductor. Against nine measured enthalpies of reactions among main-group gases, the bare electronic energies were off by a mean 2% (0.16 eV) in r²SCAN+rVV10, 8% in RPBE, 5% in rev-vdW-DF2 and 2% in HSE06. Against four of tungsten's fluorides, which also lack spin–orbit coupling, r²SCAN+rVV10 overbound by a mean 7% (0.9 eV). Removal energies haven't been checked against measurements, and aren't etch rates. They can jump by several eV between coverages, with how well the hole heals. Of about 1,600 whose remaining atoms another calculation also reached, a fifth were over 10% lower with the rest in its lowest known form. RPBE's removal energies can be far below the others'. In one test each on Si, TiN and HfO₂, relaxing the slabs in RPBE at its own volume raised them by 1, 5 and 19% (up to 0.65 eV), which closed under a fifth of that difference. A second search, twice as hard and from another seed, ended over 0.05 eV a cell above or below the first in 3 of 78 plain overlayers, and in 33 of 76 rebuilt layers. Those 33 differed by a median 3% of the mean reaction energy (0.04 eV), and four by over 10%. On the same structures and one k-point, VASP differed from our DFT code by a mean 0.7% in both 173 reaction energies (0.01 eV) and 100 removal energies (0.03 eV).", "lowest_structure_in_r²SCAN+rVV10": "The added atoms lie on the surface, and break none of its back bonds. Still whole: 0 of the 8 HCl.", "reaction_energies_eV (negative is downhill)": [{"reaction": "HCl(g) → HCl(surface, split or whole)", "mean_from_the_starting_surface": {"r²SCAN+rVV10": -3.28, "RPBE": -2.42, "rev-vdW-DF2": -3.09, "HSE06": -3.04}, "methods_on_its_sign": "they agree", "mean_from_4_to_8_in_the_cell": {"r²SCAN+rVV10": -3.1, "RPBE": -2.11, "rev-vdW-DF2": -2.88, "HSE06": -2.8}}], "taking_off_an_atom": {"about": "The energy to take one atom of the surface into the gas, alone or with ligands from within 5 Å. PET-MAD-S ranked up to 12 unlike atoms that have enough within that reach, mostly with only their own and the nearest others, and DFT relaxed what the easiest of those left behind. That had no further search, so each value is an upper bound on its reaction's energy in this cell. A lone atom was taken from a modified site. Bonds and moves are net changes, since a like atom can drop into the hole. Only these products were tried.", "from_this_surface": [{"leaves_as": "CCl(g)", "its_unpaired_electrons_in_r²SCAN+rVV10": 1, "energy_eV": {"r²SCAN+rVV10": 9.16, "RPBE": 7.81, "rev-vdW-DF2": 9.11, "HSE06": 9.27}, "methods_on_the_sign": "they agree", "bonds_cut": {"C–C": 3}, "its_ligands": "It had 1 of its 1 ligand already.", "atoms_tried": 4, "largest_move_of_the_rest_Å": 0.36, "with_the_rest_in_its_lowest_known_form": {"about": "Another calculation reached a lower structure of the remaining atoms, from another starting surface on the same held atoms. Getting there from this one may take several hops, which weren't calculated.", "energy_eV": {"r²SCAN+rVV10": 9.05, "RPBE": 7.62, "rev-vdW-DF2": 8.98, "HSE06": 9.17}}}, {"leaves_as": "CCl₂(g)", "its_unpaired_electrons_in_r²SCAN+rVV10": 0, "energy_eV": {"r²SCAN+rVV10": 9.66, "RPBE": 7.8, "rev-vdW-DF2": 9.51, "HSE06": 9.39}, "methods_on_the_sign": "they agree", "bonds_cut": {"C–C": 3, "C–H": 1, "C–Cl": 2}, "net_bonds_gained_by_the_rest": {"C–H": 1}, "its_ligands": "It had none of its 2 ligands, and took 2 from other atoms.", "atoms_tried": 4, "largest_move_of_the_rest_Å": 1.2}, {"leaves_as": "CCl₄(g)", "its_unpaired_electrons_in_r²SCAN+rVV10": 0, "energy_eV": {"r²SCAN+rVV10": 9.69, "RPBE": 7.1, "rev-vdW-DF2": 9.56, "HSE06": 9.02}, "methods_on_the_sign": "they agree", "bonds_cut": {"C–C": 3, "C–H": 1, "C–Cl": 4}, "net_bonds_gained_by_the_rest": {"C–H": 1}, "its_ligands": "It had none of its 4 ligands, and took 4 from other atoms.", "atoms_tried": 3, "largest_move_of_the_rest_Å": 2.47}], "from_the_starting_surface": [{"leaves_as": "C(g)", "its_unpaired_electrons_in_r²SCAN+rVV10": 2, "energy_eV": {"r²SCAN+rVV10": 9.87, "RPBE": 9.75, "rev-vdW-DF2": 10.45, "HSE06": 10.34}, "methods_on_the_sign": "they agree", "bonds_cut": {"C–C": 3}, "atoms_tried": 3, "largest_move_of_the_rest_Å": 0.55, "doubts": ["Some of these results are doubtful; see the notes after them."], "notes_on_the_results": {"doubts": ["In r²SCAN+rVV10 the program warned of: unconfirmed state.", "In RPBE the program warned of: unconfirmed state.", "In rev-vdW-DF2 the program warned of: unconfirmed state."]}}]}, "the_modified_layer": {"about": "All in r²SCAN+rVV10, as means over each group. For the surface's own atoms, two numbers are the values before and after the modification. Bonds are judged by distance. A back bond joins two of the starting surface's atoms, other than H and terminal groups, and counts as broken once it's 25% longer or another atom has gone into it. ICOHP (more negative for a stronger covalent bond, and not a bond energy) and the bond order ICOBI come from our DFT code's own, still provisional projection, and compare only between bonds of the same elements. Bader's charges are left out where their basins are in doubt. Löwdin's depend on the projection, and show only trends.", "added_atoms": [{"atoms": "8 Cl, bonded to 1 C", "height_over_those_Å": 1.7, "Bader_charge_e": -0.26, "Löwdin_charge_e": -0.04, "Cl–C": {"length_Å": 1.789, "ICOHP_eV": -8.17, "ICOBI": 0.96}}, {"atoms": "8 H, bonded to 1 C", "height_over_those_Å": 1.0, "Bader_charge_e": 0.08, "Löwdin_charge_e": 0.2, "H–C": {"length_Å": 1.083, "ICOHP_eV": -8.58, "ICOBI": 0.88}}], "lowest_and_highest_added_atom_over_the_starting_top_Å": [1.06, 1.79], "mean_distance_to_the_nearest_like_added_atom_Å": {"Cl": 3.42, "H": 3.51}, "the_surface's_atoms": [{"atoms": "8 C, bonded to 1 Cl of the added atoms", "rise_Å": 0.09, "Bader_charge_e": [-0.04, 0.12], "change_of_Löwdin_charge_e": 0.03, "size_of_the_Hirshfeld_moment_μB": [0.26, 0], "back_bonds_an_atom": {"before": 3.0, "kept": 3.0}, "kept_back_bonds": {"to": "C", "length_Å": [1.469, 1.566], "ICOHP_eV": [-12.84, -10.1], "ICOBI": [1.185, 0.946]}}, {"atoms": "8 C, bonded to 1 H of the added atoms", "rise_Å": 0.08, "Bader_charge_e": [-0.04, 0.02], "change_of_Löwdin_charge_e": -0.15, "size_of_the_Hirshfeld_moment_μB": [0.26, 0], "back_bonds_an_atom": {"before": 3.0, "kept": 3.0}, "kept_back_bonds": {"to": "C", "length_Å": [1.469, 1.554], "ICOHP_eV": [-12.84, -10.28], "ICOBI": [1.185, 0.954]}}], "broken_back_bonds_in_the_cell": 0, "the_cell's_net_and_summed_absolute_moments_μB": {"before": [0.0, 4.2]}}, "levels_eV": {"about": "The edges are the highest filled and lowest empty levels on the mesh, from the vacuum over the top face. The whole slab's are often states of its untreated back, so the upper half's take only levels with a third or more of their weight above about the starting slab's middle, and can jump by 1 eV or more as a level crosses that share. They are a thin slab's, which may be surface states, and aren't the bulk's ionisation energy or electron affinity.", "edges": {"r²SCAN+rVV10": {"before": {"whole_slab": [-5.97, -4.09], "upper_half": [-5.97, -4.09]}, "after": {"whole_slab": [-6.58, -2.66], "upper_half": [-6.58, -1.57]}}, "HSE06": {"before": {"whole_slab": [-6.35, -3.8], "upper_half": [-6.35, -3.8]}, "after": {"whole_slab": [-7.08, -2.81], "upper_half": [-7.08, -1.22]}}}, "rise_of_the_vacuum_level_over_the_held_atoms'_potential": {"r²SCAN+rVV10": -0.4, "RPBE": -0.46, "rev-vdW-DF2": -0.56, "HSE06": -0.43}}, "other_structures": {"others_that_r²SCAN+rVV10_relaxed_to_within_0.01_to_0.2_eV_a_cell": 0, "some_with_other_sites_or_bonds (which needn't be the next lowest)": [{"r²SCAN+rVV10_energy_above_this_one_eV_a_cell": 1.46, "added_atoms": "8 Cl bonded to 1 C; 8 H bonded to 1 C. Broken bonds of the surface's own: 2. New ones: 2."}]}, "structure": {"about": "Relaxed in r²SCAN+rVV10, in Cartesian Å, and without its 64 deepest atoms.", "cell": [[10.062, 0.0, 0.0], [0.0, 10.062, 0.0], [0.0, 0.0, 27.0]], "added": ["Cl 5.03 3.88 10.82", "Cl 5.03 8.91 10.82", "Cl 0.00 3.88 10.82", "Cl 0.00 8.91 10.82", "Cl 7.55 1.17 10.80", "Cl 7.55 6.20 10.80", "Cl 2.52 1.17 10.80", "Cl 2.52 6.20 10.80", "H 2.52 3.75 10.12", "H 7.55 3.75 10.12", "H 7.55 8.78 10.12", "H 2.52 8.78 10.12", "H 5.03 6.33 10.09", "H 0.00 6.33 10.09", "H 5.03 1.30 10.09", "H 0.00 1.30 10.09"], "others": ["C 5.03 3.32 9.12", "C 0.00 8.35 9.12", "C 0.00 3.32 9.12", "C 5.03 8.35 9.12", "C 7.55 3.35 9.11", "C 2.52 3.35 9.11", "C 7.55 8.39 9.11", "C 2.52 8.39 9.11", "C 7.55 1.75 9.11", "C 7.55 6.78 9.11", "C 2.52 1.75 9.11", "C 2.52 6.78 9.11", "C 0.00 1.72 9.09", "C 0.00 6.75 9.09", "C 5.03 1.72 9.09", "C 5.03 6.75 9.09", "C 6.29 3.71 8.32", "C 1.26 3.71 8.32", "C 8.80 3.71 8.32", "C 3.77 3.71 8.32", "C 6.29 8.74 8.32", "C 8.80 8.74 8.32", "C 1.26 8.74 8.32", "C 3.77 8.74 8.32", "C 6.29 6.40 8.29", "C 8.81 6.40 8.29", "C 6.29 1.37 8.29", "C 8.81 1.37 8.29", "C 1.26 6.40 8.29", "C 3.78 6.40 8.29", "C 1.26 1.37 8.29", "C 3.78 1.37 8.29", "C 6.29 5.04 7.50", "C 8.80 5.04 7.50", "C 3.77 5.04 7.50", "C 1.26 5.04 7.50", "C 6.29 0.01 7.50", "C 8.80 0.01 7.50", "C 1.26 0.01 7.50", "C 3.77 0.01 7.50", "C 6.29 2.56 7.31", "C 8.80 2.56 7.31", "C 3.77 2.56 7.31", "C 6.29 7.59 7.31", "C 8.80 7.59 7.31", "C 1.26 7.59 7.31", "C 3.77 7.59 7.31", "C 1.26 2.56 7.31", "C 5.03 5.04 6.58", "C 0.00 5.04 6.58", "C 7.55 5.04 6.58", "C 2.52 5.04 6.58", "C 5.03 0.01 6.58", "C 0.00 0.01 6.58", "C 7.55 0.01 6.58", "C 2.52 0.01 6.58", "C 5.03 7.59 6.46", "C 5.03 2.56 6.46", "C 0.00 2.56 6.46", "C 7.55 2.56 6.46", "C 7.55 7.59 6.46", "C 0.00 7.59 6.46", "C 2.52 2.56 6.46", "C 2.52 7.59 6.46", "C 7.55 6.29 5.68", "C 2.52 6.29 5.68", "C 7.55 1.26 5.68", "C 2.52 1.26 5.68", "C 5.03 6.29 5.68", "C 0.00 6.29 5.68", "C 5.03 1.26 5.68", "C 0.00 1.26 5.68", "C 5.03 3.82 5.57", "C 0.00 3.82 5.57", "C 5.03 8.85 5.57", "C 0.00 8.85 5.57", "C 7.55 3.82 5.57", "C 2.52 3.82 5.57", "C 7.55 8.85 5.57", "C 2.52 8.85 5.57"]}, "run_times": ["r²SCAN+rVV10 relaxation of the starting surface in our DFT code, with other functionals' single points (144 atoms): 2,129 s on 16 vCPUs (AMD EPYC).", "r²SCAN+rVV10 relaxations of a gas in our DFT code, with other functionals' single points, 5 runs (1 to 5 atoms): 81 to 727 s each on 8 vCPUs (AMD EPYC, Intel Xeon).", "relaxations with the treatment undone, on the learned potential PET-MAD-S (1.6): 105 s on 16 vCPUs (AMD EPYC 9755).", "r²SCAN+rVV10 relaxations of the surfaces that products leave behind, in our DFT code, with other functionals' single points, 2 runs (143 to 155 atoms): 2,890 to 9,615 s each on 16 vCPUs (AMD EPYC, Intel Xeon).", "HSE06 single points in our DFT code, from r²SCAN+rVV10's states (143 atoms): 88 s on one H200.", "basin hopping on the learned potentials PET-MAD-XS and PET-MAD-S (1.6), 3 runs (160 atoms): 7,718 to 8,633 s each on 16 vCPUs (AMD EPYC, Intel Xeon).", "r²SCAN+rVV10 relaxations of a coverage's candidates in our DFT code, with other functionals' single points (160 atoms): 2,982 s on 16 vCPUs (AMD EPYC).", "relaxations with a learned potential, and not DFT, 2 runs (160 atoms): 1 to 2 s each on one shared H100.", "HSE06 single points in our DFT code, from r²SCAN+rVV10's states (157 atoms): 162 s on one H100.", "a look for atoms to remove, on the learned potential PET-MAD-S (1.6): 82 s on 16 vCPUs (AMD EPYC 9755)."]}